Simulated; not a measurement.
{"step": "MoCp(CO)* → Mo(CO)* + (Cp)*", "abbreviations": {"Cp": "cyclopentadienyl, C5H5"}, "face": "Mo(110)", "about": "Part of a network of reactions for the thermal atomic layer deposition of Mo on itself. The slab was cut from the crystal at rev-vdW-DF2's lattice (a = 3.149 Å), and is 6.7 Å thick, with its lowest 50% of atoms held. In rev-vdW-DF2's tests of this slab with Cl, CO and an adatom, a finer k-mesh than the energies' moved an energy of adsorption by up to 0.03 eV (1.5%), a wider cell (where the site was the same) by 0.02 eV (0.8%), and more held layers by 0.02 eV (0.9%), where the percentages are of those energies' mean size. ", "method": "Plane-wave PAW DFT in our DFT code. rev-vdW-DF2 made the structures and vibrations, from starts that learned potentials proposed, and r²SCAN+rVV10, optB88-vdW and RPBE are single points on those structures. optB88-vdW is close kin to rev-vdW-DF2, so their agreement shows little, and RPBE has no dispersion, so it binds large fragments too weakly. A star marks what is adsorbed. Each fragment is alone in its cell on a clean face, where a film that grows is crowded and rough. Energies are electronic, with no zero-point energy unless they say so. The slab is Mo64, with its lowest 32 atoms held, in a cell of 1.12 nm² by 22.5 Å, with a dipole correction. Its k-mesh is 2×2 shifted for structures and 3×3 for energies, which are extrapolated from a Gaussian smearing of 0.2 eV. Each energy had a search for lower electronic states. rev-vdW-DF2's also tested for a magnet, and the other methods have spin only where it found one. Wavenumbers are with the slab held still, so by the reduced mass the stretch of a bond to one of its atoms is too low, by up to about half where that atom is much the lighter. Reactants and products are each at their lowest found, and apart, from runs that aren't among those timed here. Atoms count as bonded within 1.22 times the sum of their covalent radii plus 0.1 Å, and hollows of different stacking aren't told apart.", "search": "The learned potential PET-MAD began 32 scans, and refined the lowest, which it also tried at 24 other places. Another learned potential climbed from 32 copies of the lowest tops. DFT tried 3 of the lowest paths, and a lower one may exist. Moves between sites and conformers are taken to be faster than the step. One calculator jumped between all these structures, which is the likely cause of any warning on its trajectory's energy.", "known_errors": ["Against 15 barriers of small molecules on Ru, Rh, Ir and NiAl, derived from measurements (three are those of functionals that match molecular beams, one of them RPBE), the mean absolute error was 0.41 eV (46% of the mean size) in rev-vdW-DF2, 0.50 (55%) in r²SCAN+rVV10, 0.35 (39%) in optB88-vdW and 0.16 (18%) in RPBE. On average rev-vdW-DF2 put the 7 from the gas 0.56 eV (77%) too low, the 5 splittings on the surface 0.29 eV (31%) too low and the 3 recombinations 0.28 eV (22%) too high. In rev-vdW-DF2, 29 differences between them of over 0.2 eV (0.87 on average) were 58% off, and 86% had the right sign. So rev-vdW-DF2 missed our pass mark (0.2 eV and 25%, with differences under 50% off and 85% right in sign). RPBE met it. Trends between faces are barely tested. No measured case had a halogen, a precursor or a large ligand, or was on Mo or a silicide.", "In all 26 whole reactions that were checked against tabulated enthalpies (of metal halides, carbonyls and RuO₄), all four methods put the way from the gaseous precursor to the film too far uphill, by a mean 1.6 to 1.9 eV a molecule (47% to 57% of the mean size). Their spread doesn't show this error, and how it's shared among the steps is unknown.", "A random 162 steps were searched again on PET-MAD alone, about three times as hard and from another seed. In rev-vdW-DF2 its top was over 0.1 eV lower (about 14% of a typical barrier) in 24, and that much higher in 11. Only 10 of the lower ones were converged saddles that lead to the products, and those were at most 0.5 eV lower.", "As a test of the program alone, VASP made r²SCAN+rVV10 single points on the same structures for 1099 steps of smaller fragments without spin. Its barriers differed from our DFT code's by a mean 0.004 eV (0.6% of their mean size), and by at most 0.03."], "outcome": "The top is a saddle that was converged on DFT's forces, with a negative curvature along its mode. DFT relaxations from its two sides gave the structures before and after it. Those could stop at 0.05 eV/Å, so either may be a shelf and no true minimum.", "top_above_the_reactants_eV": {"rev-vdW-DF2": 0.97, "r²SCAN+rVV10": 1.03, "optB88-vdW": 0.94, "RPBE": 0.94, "range": "0.09 eV, 9% of their mean size (0.09 eV without RPBE)"}, "reaction_energy_eV": {"rev-vdW-DF2": 0.33, "r²SCAN+rVV10": 0.4, "optB88-vdW": 0.27, "RPBE": 0.15, "range": "0.25 eV, 87% of their mean size (0.13 eV without RPBE)", "signs": "agree"}, "rates": {"about": "By transition-state theory, at kT/h over the highest in free energy of the top and the two sides, with no tunnelling, diffusion or count of equivalent paths. Where two fragments meet, a constant is per site, and is to be multiplied by both coverages. The adsorbate's atoms vibrate harmonically on a rigid slab, with imaginary modes and those under 50 cm⁻¹ raised to that, which understates the entropy of what is loosely bound.", "°C": [200, 300, 400], "forward": {"rev-vdW-DF2_zero_point_change_to_the_top_eV": 0.02, "rev-vdW-DF2_prefactor_over_the_top_at_300_°C_per_s": "3.9e+12", "log10_rate_constant_per_s": {"rev-vdW-DF2": [2.0, 3.9, 5.2], "r²SCAN+rVV10": [1.5, 3.4, 4.8], "optB88-vdW": [2.4, 4.2, 5.5], "RPBE": [2.4, 4.2, 5.5], "range": [0.9, 0.8, 0.7], "range_without_RPBE": [0.9, 0.8, 0.7]}}, "backward": {"rev-vdW-DF2_zero_point_change_to_the_top_eV": -0.03, "rev-vdW-DF2_prefactor_over_the_top_at_300_°C_per_s": "2.0e+12", "log10_rate_constant_per_s": {"rev-vdW-DF2": [5.8, 6.9, 7.8], "r²SCAN+rVV10": [6.0, 7.1, 7.9], "optB88-vdW": [5.5, 6.7, 7.6], "RPBE": [4.3, 5.7, 6.7], "range": [1.7, 1.4, 1.2], "range_without_RPBE": [0.5, 0.4, 0.3]}}}, "in_rev-vdW-DF2": {"apart": {"MoCp(CO)*": "Mo to 4 Mo; C to 3 Mo (×2); C to 1 Mo (×2); C to 2 Mo (×2); O to 1 Mo", "Mo(CO)*": "Mo to 4 Mo; C to 3 Mo; O to 1 Mo", "(Cp)*": "C to 2 Mo (×4); C to 1 Mo"}, "along_the_path": {"before": {"eV_against_the_top_on_the_structures_mesh": -0.26, "parting_Mo1–C6_Å": 2.47, "bonded": "Mo to 4 Mo; C to 2 Mo (×4); C to 1 Mo; C to 3 Mo; O to 2 Mo"}, "top": {"eV_against_the_top_on_the_structures_mesh": 0.0, "parting_Mo1–C6_Å": 3.12, "bonded": "Mo to 4 Mo; C to 2 Mo (×4); C to 1 Mo; C to 3 Mo; O to 2 Mo"}, "after": {"eV_against_the_top_on_the_structures_mesh": -0.52, "parting_Mo1–C6_Å": 4.12, "bonded": "Mo to 4 Mo; C to 2 Mo (×4); C to 1 Mo; C to 3 Mo; O to 1 Mo"}}, "at_the_top": {"bonds_to_the_slab_Å": {"Mo1–Mo(s)": [2.45, 2.47, 2.77, 3.39], "C2–Mo(s)": [2.34, 2.49], "C4–Mo(s)": [2.38, 2.46], "C6–Mo(s)": [2.19], "C8–Mo(s)": [2.36, 2.53], "C10–Mo(s)": [2.32, 2.56], "C12–Mo(s)": [2.19, 2.24, 2.25], "O13–Mo(s)": [2.15, 2.34]}, "own_bonds_Å": {"C2–C4": 1.49, "C4–C6": 1.47, "C6–C8": 1.46, "C2–C10": 1.5, "C8–C10": 1.48, "Mo1–C12": 2.07, "C12–O13": 1.36}, "bader_charge_e": -2.13, "bader_charges_e": {"Mo1": 0.31, "C2": -0.27, "C4": -0.27, "C6": -0.22, "C8": -0.25, "C10": -0.26, "C12": -0.27, "O13": -1.07}, "work_function_eV": {"clean": 4.84, "with_it": 4.04}, "d_band_centre_of_the_bonded_atoms_when_clean_eV": -0.21, "largest_move_of_a_slab_atom_Å": 0.23, "wavenumbers_cm-1": "80i 115 131 140 166 181 203 269 281 296 337 342 419 490 535 544 670 699 705 746 777 857 863 889 900 940 998 1002 1021 1179 1199 1220 1262 1293 2916 3021 3028 3038 3046", "structure_Å": "Mo1 0.00 0.00 1.88; C2 1.27 5.32 2.05; H3 1.24 6.23 2.66; C4 0.14 4.35 2.14; H5 -0.81 4.62 2.61; C6 0.69 3.00 2.38; H7 0.23 2.33 3.12; C8 2.13 3.10 2.16; H9 2.79 2.34 2.59; C10 2.53 4.52 2.05; H11 3.39 4.88 2.63; C12 -1.79 -0.94 1.42; O13 -3.09 -0.95 1.81; Mo(s) -1.32 0.55 -0.11; Mo(s) -0.36 -2.13 0.15; Mo(s) 1.52 0.36 -0.03; Mo(s) 0.54 2.90 0.20; Mo(s) -0.33 5.55 0.15; Mo(s) 2.36 5.57 -0.01; Mo(s) 3.27 3.03 0.10; Mo(s) -3.05 -2.17 0.03; Mo(s) -4.04 0.41 0.15"}}, "notes_on_the_results": {"doubts": ["MoCp(CO)* has a ring that lies on the slab, and holds its Mo by only one carbon, so it's well on the way to splitting."]}, "run_times": ["a search for a fragment's poses with the learned potential PET-MAD (77 atoms): 891 s on 16 vCPUs (AMD EPYC).", "a search for a step's saddles with the learned potential PET-MAD (77 atoms): 1,250 s on 16 vCPUs (AMD EPYC).", "rev-vdW-DF2 search for a saddle and its ends in our DFT code, with the learned potential PET-MAD choosing the steps, 2 runs (77 atoms): 634 to 882 s each on 16 vCPUs (AMD EPYC).", "rev-vdW-DF2 relaxation of a slab in our DFT code (64 atoms): 29 s on 16 vCPUs (AMD EPYC).", "rev-vdW-DF2 single point on a slab in our DFT code, with a search for lower electronic states, 3 runs (64 to 77 atoms): 19 to 403 s each on 16 vCPUs (AMD EPYC).", "r²SCAN+rVV10 single point on a slab in our DFT code, with a search for lower electronic states, 2 runs (64 to 77 atoms): 123 to 208 s each on 16 vCPUs (AMD EPYC).", "optB88-vdW single point on a slab in our DFT code, with a search for lower electronic states, 2 runs (64 to 77 atoms): 37 to 79 s each on 16 vCPUs (AMD EPYC).", "RPBE single point on a slab in our DFT code, with a search for lower electronic states, 2 runs (64 to 77 atoms): 32 to 39 s each on 16 vCPUs (AMD EPYC).", "searches for saddles and their ends with a learned potential, and not DFT (77 atoms): 25 s on one shared H100.", "rev-vdW-DF2 force constants of an adsorbate by finite differences in our DFT code, 3 runs (77 atoms): 522 to 666 s each on 16 vCPUs (AMD EPYC)."]}